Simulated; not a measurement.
{"formula": "C7H5FN2S", "space_group": "P2_1/c", "property": "refractive index and optical absorption", "method": {"name": "r²SCAN+rVV10 by independent particles, moved to HSE06's gap, without excitons, local fields, phonons or spin–orbit coupling", "program": "dft", "known_error": "In our tests on three crystals of molecules or rare-gas atoms the refractive index was 6 to 9% too high, partly because their relaxed cells are denser than the measured ones."}, "notes": ["Local fields, which are strong in a molecule or a molecular ion, would lower the index most along its bonds, and can halve the birefringence.", "The onsets rest on HSE06's gap, which is too narrow in such crystals, and leave out excitons, which lower a real edge and so take back much of that error, or reverse it. In our two tests, that gap lay 0.3 and 0.4 eV above the measured edge of absorption.", "Coordinates of k are in the reciprocal axes of the conventional cell.", "The remaining notes are on the crystal's structure and ground state.", "In a crystal of molecules, the gap in r²SCAN+rVV10 was typically 35 to 45% narrower than by G₀W₀ in our tests."], "values": {"refractive_index_at_long_wavelengths": 1.9, "electronic_permittivity": 3.62, "refractive_index_at_589_nm": 1.97, "refractive_index_at_589_nm_by_polarisation": {"along b": 1.72, "nearly perpendicular to the ab plane": 1.95, "at 8° from a": 2.22}, "birefringence_at_long_wavelengths": 0.431, "birefringence_at_589_nm": 0.499, "abbe_number": 17, "onset_of_direct_absorption_at_1_per_μm_eV": 4.28, "onset_above_band_gap_eV": 0.03, "onset_of_direct_absorption_at_10_per_μm_eV": 4.28, "direct_absorption_at_589_nm_per_μm": 0, "efficiency_of_an_ideal_solar_cell_0.5_μm_thick_by_direct_absorption_percent": 0.0}, "structure": {"cell": {"a": 14.822, "b": 3.831, "c": 11.622, "beta": 92.26}, "sites": [["C", "4e", 0.0906, 0.17, 0.1281], ["C", "4e", 0.2163, 0.5388, 0.5578], ["C", "4e", 0.254, 0.102, 0.1611], ["C", "4e", 0.2727, 0.7052, 0.4818], ["C", "4e", 0.3454, 0.078, 0.1907], ["C", "4e", 0.3645, 0.7296, 0.5092], ["C", "4e", 0.3982, 0.59, 0.6123], ["H", "4e", 0.0138, 0.5686, 0.806], ["H", "4e", 0.0431, 0.6724, 0.4256], ["H", "4e", 0.2444, 0.6814, 0.9031], ["H", "4e", 0.3753, 0.1876, 0.2691], ["H", "4e", 0.4102, 0.6407, 0.9527], ["N", "4e", 0.0019, 0.2318, 0.1416], ["N", "4e", 0.1239, 0.0024, 0.042], ["S", "4e", 0.1693, 0.2075, 0.739], ["F", "4e", 0.4877, 0.6221, 0.638]], "relaxed_in": "r²SCAN+rVV10", "starting_structure": "a measured one from the Crystallography Open Database"}, "ground_state": {"method": "r²SCAN+rVV10", "program": "dft", "energy_above_hull_meV_per_atom": 244, "magnetic_order": "none"}, "notes_on_the_results": {"notes": ["Every transition is moved up by 0.74 eV, which makes the least direct gap 4.28 eV, as in HSE06. The band gap in HSE06 is 4.25 eV, and without phonons nothing is absorbed between the two.", "The transition across r²SCAN+rVV10's least direct gap, at the zone-boundary point k = (0.5, 0, 0), is allowed: its Kane energy 2|p|²/m is 2.17 eV, as a mean over polarisations. That is summed over the 2 transitions within about 0.03 eV of the lowest. Another strong transition lies only 0.11 eV higher, and isn't counted.", "The polarisations' onsets lie close together: their spread, from where one reaches 1 per μm to where all do, is 0.01 eV.", "Up to 11 eV, the mean ε₂, smoothed by 0.1 eV, has peaks of 5.4 at 4.7 eV, 5.3 at 5.4 eV, 2.7 at 7.0 eV and 2.5 at 8.4 eV.", "The remaining notes are on the crystal's structure and ground state.", "Its volume ends 6% smaller than in the measured structure from which it began. The calculation leaves out thermal and zero-point expansion."]}, "run_times": {"this_property": ["HSE06 single point with band energies (64 atoms, 10 k-points, bands at 7 k-points): 34 s on 32 vCPUs (Intel Xeon).", "r²SCAN+rVV10 single point with independent-particle optics (64 atoms, 24 k-points, 270 bands, k·p interpolation between the k-points): 56 s on 16 vCPUs (Intel Xeon).", "r²SCAN+rVV10 single point with independent-particle optics (64 atoms, 24 k-points, 1 k-point for the optics, 98 empty bands): 31 s on 16 vCPUs (Intel Xeon).", "Together these used 41 vCPU-minutes."]}}